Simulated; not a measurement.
{"formula": "Mo2Cr21C6", "space_group": "Fm-3m", "property": "a calculation that gave no result", "of": {"calculation": "magnetocrystalline anisotropy", "settings": {"functional": "r2SCAN", "self-consistent": false}}, "method": {"name": "magnetocrystalline anisotropy, for the crystal as relaxed in r²SCAN", "program": "dft"}, "notes": ["The remaining notes are on the crystal's structure and ground state.", "r²SCAN puts the magnetic metals Cr, Fe and Co too low in energy beside many of their compounds, so one that has been made can seem unstable, most of all where that element is among its competing phases.", "r²SCAN can give a metal moments that are too large, or that the real one lacks, and can choose the wrong order."], "caution": "The crystal's structure or ground state is in some doubt; see the notes after the results.", "structure": {"cell": {"a": 10.709}, "sites": [["Mo", "8c", 0.25, 0.25, 0.25], ["Cr", "4a", 0, 0, 0], ["Cr", "32f", 0.384, 0.384, 0.384], ["Cr", "48h", 0, 0.1703, 0.1703], ["C", "24e", 0.2732, 0, 0]], "relaxed_in": "r²SCAN", "starting_structure": "a calculated one from the Materials Project"}, "ground_state": {"method": "r²SCAN", "program": "dft", "energy_above_hull_meV_per_atom": 111, "magnetic_order": "ferrimagnetic", "kind_of_order_is_decided_in_this_method": false}, "notes_on_the_results": {"notes": ["The anisotropy is not settled, since the spins' response to spin–orbit coupling comes out unstable. An unstable response may be the method's fault, or the calculated collinear order may be no minimum.", "The remaining notes are on the crystal's structure and ground state.", "The magnetic order is undecided, since the lowest states are too close to rank with confidence.", "In its magnetic order, a distortion strains the crystal by up to 0.2% and shifts atoms by up to 0.05 Å, which is averaged out in the structure that is given."]}, "run_times": {"this_calculation": ["r²SCAN single point with force-theorem magnetic anisotropy, stopped by an error, 2 runs (29 atoms, 5×5×5 k-mesh, spin-polarised): 11 to 12 min each on 16 vCPUs (AMD EPYC).", "r²SCAN single point with force-theorem magnetic anisotropy, stopped by an error (29 atoms, 5×5×5 k-mesh, spin-polarised): 20 min on 32 vCPUs (AMD EPYC).", "Together these used 17 vCPU-hours."]}}